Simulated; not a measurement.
{"formula": "La12Co5Ru", "space_group": "C2/m", "property": "plasma frequency and Fermi velocity", "method": {"name": "r²SCAN+rVV10", "program": "The DFT code and BoltzTraP2 26.3.1", "known_error": "In our tests on 28 metals, its plasma frequencies missed the measured ones by 13% in the median and were mostly too high, most of all in the magnets Fe and FeSn, at 1.7 and 2.6 times the measured."}, "notes": ["BoltzTraP2 interpolated the bands from 6910 irreducible k-points. The sums over the Fermi surface are at 300 K, without spin–orbit coupling. The plasma frequency is Drude's, unscreened. All electrons are taken to have one mean free path λ, which isn't calculated. Correlations that make electrons heavier are left out.", "The remaining notes are on the crystal's structure and ground state.", "r²SCAN puts the magnetic metals Cr, Fe and Co too low in energy beside many of their compounds, so one that has been made can seem unstable, most of all where that element is among its competing phases."], "values": {"plasma_frequency_eV": 2.85, "rms_fermi_velocity_1e5_m_per_s": 3.09, "resistivity_times_mean_free_path_1e-16_ohm_m2": 20.2, "lowest_plasma_frequency_eV": 2.32, "highest_plasma_frequency_eV": 3.15, "resistivity_times_mean_free_path_along_best_axis_1e-16_ohm_m2": 16.9, "resistivity_times_mean_free_path_along_worst_axis_1e-16_ohm_m2": 28.3}, "structure": {"cell": {"a": 7.095, "b": 12.231, "c": 12.638, "beta": 100.67}, "sites": [["La", "4i", 0.1227, 0, 0.3826], ["La", "4i", 0.2965, 0, 0.8857], ["La", "8j", 0.1287, 0.3305, 0.3821], ["La", "8j", 0.2044, 0.1662, 0.1137], ["Co", "2a", 0, 0, 0], ["Co", "4g", 0, 0.3337, 0], ["Co", "4h", 0, 0.1668, 0.5], ["Ru", "2d", 0, 0.5, 0.5]], "relaxed_in": "r²SCAN+rVV10", "starting_structure": "a calculated one from the Alexandria database"}, "ground_state": {"method": "r²SCAN+rVV10", "program": "dft", "energy_above_hull_meV_per_atom": 125, "magnetic_order": "none"}, "notes_on_the_results": {"notes": ["The plasma frequency is 3.15 eV at 3° from a, 3.02 along b and 2.32 at 3° from the normal to the ab plane, with a root mean square of 2.85. On their own k-mesh, these sums have 0.97 states per eV and atom at the Fermi level.", "The resistivity times λ is 16.9 × 10⁻¹⁶ Ω m² at 3° from a, 18.5 along b and 28.3 at 3° from the normal to the ab plane, with a harmonic mean of 20.2."]}, "run_times": {"this_property": ["r²SCAN+rVV10 single point with band energies, 23 runs (18 atoms, 96 k-points): from 33 s (bands at 44 k-points) to 3.7 min (bands at 618 k-points) on 16 vCPUs, summing to 48 min.", "BoltzTraP2, band interpolation and Boltzmann transport, 5 runs (18 atoms, 15 bands): from 3 s (322 irreducible k-points) to 29 s (2,472 irreducible k-points) on 4 vCPUs (Intel Xeon), summing to 49 s.", "BoltzTraP2, band interpolation and Boltzmann transport (18 atoms, 15 bands, 6,910 irreducible k-points): 3.4 min on 32 vCPUs (AMD EPYC).", "Together these used 15 vCPU-hours."]}}